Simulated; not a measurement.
{"formula": "Ca2MgRh2", "space_group": "P4/mbm", "property": "electric field gradients and quadrupole couplings", "method": {"name": "r²SCAN", "program": "dft", "known_error": "In our tests on 74 crystals, 83 quadrupole couplings of various elements lay typically 10% from the measured ones, and within 25% four times in five, though small ones can be far off."}, "notes": ["The gradients are for atoms at rest. Vzz is the tensor's principal value of largest size. A coupling is the size of eQVzz/h, for the isotope's tabulated quadrupole moment Q (Stone, IAEA, INDC(NDS)-0833, 2021)."], "caution": "Some of these results are doubtful; see the notes after them.", "values": {"sites": {"Ca": {"Vzz_1e21_V_per_m2": -3.4, "asymmetry": 0.46, "isotope": "43Ca", "quadrupole_coupling_size_MHz": 3.36, "highest_NQR_line_MHz": 0.704}, "Mg": {"Vzz_1e21_V_per_m2": 2.98, "asymmetry": 0.0, "Vzz_axis": "along c", "isotope": "25Mg", "quadrupole_coupling_size_MHz": 14.4, "highest_NQR_line_MHz": 4.31}, "Rh": {"Vzz_1e21_V_per_m2": -5.53, "asymmetry": 0.83}}}, "structure": {"cell": {"a": 6.99, "c": 4.339}, "sites": [["Ca", "4g", 0.1696, 0.6696, 0], ["Mg", "2b", 0, 0, 0.5], ["Rh", "4h", 0.3683, 0.8683, 0.5]], "relaxed_in": "r²SCAN", "starting_structure": "a calculated one from the Open Quantum Materials Database"}, "ground_state": {"method": "r²SCAN", "program": "dft", "energy_above_hull_meV_per_atom": 43, "magnetic_order": "none"}, "notes_on_the_results": {"notes": ["At Ca and Rh, a coarser mesh of k-points may change the gradient by up to a quarter, or by 0.04 × 10²¹ V/m² where it is small.", "Where the asymmetry is near 1, Vzz's sign and axis say little.", "The remaining notes are on the crystal's structure and ground state.", "The crystal lies 43 meV per atom above another structure of this formula, one from OQMD in space group Immm."]}, "run_times": {"this_property": ["r²SCAN single point with electric field gradients (10 atoms, 1,944 k-points): 16 s on 16 vCPUs (AMD EPYC).", "r²SCAN single point with electric field gradients (10 atoms, 882 k-points): 27 s on 4 vCPUs (AMD EPYC).", "Together these used 6.1 vCPU-minutes."]}}